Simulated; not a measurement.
{"formula": "RbPuTeBr2", "space_group": "Cmcm", "property": "magnetic ground state among collinear orders", "method": {"name": "r²SCAN+rVV10", "program": "dft", "known_error": "On compounds of Ce, Yb and the actinides in our tests, it told rightly whether a magnet has a net moment or is an antiferromagnet in 29 of 41, and gave moments to 30 of 43 that have no magnetic order."}, "notes": ["The moments are spins alone, and a site's is that within a sphere whose radius is about 0.4 of its atom's shortest bond.", "The values with spin–orbit coupling rest on a further run, with no atom moved and the spins started along c. All the others leave it out. A small change in an actinide's spin doesn't show that the coupling matters little.", "A partly filled 5f shell has several states in r²SCAN, and a calculation can end in one that is up to 0.1 eV per atom above the lowest, with another gap and another ranking of the magnetic orders.", "The moments on plutonium are the spins alone, without the orbital moment, which opposes the spin and is usually as large or larger. The real moments on plutonium, and their order, may be quite different, or they may vanish. With five 5f electrons plutonium's real moment is about 1 μB at most, and with six it is zero, so a larger spin here doesn't mean a larger real moment.", "r²SCAN puts the filled 5f levels of plutonium too high and the empty ones too low, so the real gap may be much wider than r²SCAN's, as it was by 1.5 to 2 eV in our tests of three dioxides.", "With spin–orbit coupling a gap in r²SCAN+rVV10 is usually too narrow, so it needn't be nearer the real one than the gap without."], "caution": "Some of these results are doubtful; see the notes after them.", "values": {"magnetic_order": "ferromagnetic", "kind_of_order_is_decided_in_this_method": false, "net_moment_μB_per_formula_unit": 5.0, "magnetisation_T": 0.31, "site_moments_μB": {"Pu": 4.8, "Te": -0.11}, "with_spin_orbit": {"sizes_of_spin_moments_μB": {"Pu": 4.6}, "net_spin_moment_μB_per_formula_unit": 4.85}, "without_it_on_the_same_k_points": {"sizes_of_spin_moments_μB": {"Pu": 4.8}, "net_spin_moment_μB_per_formula_unit": 5.0}}, "structure": {"cell": {"a": 4.483, "b": 18.71, "c": 8.882}, "sites": [["Rb", "4c", 0, 0.2918, 0.25], ["Pu", "4a", 0, 0, 0], ["Te", "4c", 0, 0.4962, 0.25], ["Br", "8f", 0, 0.1518, 0.0088]], "relaxed_in": "r²SCAN+rVV10", "starting_structure": "a calculated one from the Alexandria database"}, "ground_state": {"method": "r²SCAN+rVV10", "program": "dft", "energy_above_hull_meV_per_atom": 67}, "notes_on_the_results": {"notes": ["By their coarse meshes of k-points, the list's energies can be several meV off.", "The magnetic order is undecided, since an order that lay near or below parallel spins in rougher runs has no final run on this structure. The values are for the lowest that has one. The pairs that Te bridges at over 140° are Pu–Te–Pu at 6.31 Å (177°).", "This is the lowest state found from ten collinear starts. The list's distances and energies, per Pu, are from rougher runs with fewer k-points, on the structure to which parallel spins first relaxed. With the two compared states relaxed and with the full k-points, the best other state lies 3.9 meV per Pu higher. The gap depends on the magnetic order: on the k-points of the final runs in r²SCAN+rVV10, an order with opposed spins at +3.9 meV per Pu has a gap about 0.4 eV wider than the given order's. The list leaves out further states, from +7.1 up. In the list, the states at −0.1 and 0 are metals.", "Parallel spins gain 11.7 meV per Pu by a distortion that changes the crystal's symmetry, to which an opposed order led. Much of that gain may come from another filling of the f orbitals, and not from the atoms' moves.", "A distortion to a lower symmetry strains the crystal by up to 0.4% and shifts atoms by up to 0.01 Å, which is averaged out in the structure that is given.", "Another order, which lay 0.1 meV per Pu below parallel spins in the rougher runs, has no final run on this state's structure. So their lead may be smaller."]}}